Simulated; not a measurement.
{"formula": "ReS2O9Cl", "space_group": "P-1", "property": "effective masses", "method": {"name": "r²SCAN+rVV10 without spin–orbit coupling or phonons, as the bare bands' conductivity masses, averaged over each edge's carriers at 300 K", "program": "The DFT code and BoltzTraP2 26.3.1"}, "notes": ["A carrier's mass is the harmonic mean over directions.", "The distance to the next band is the least at one k-point, among the states within 0.1 eV of the edge.", "A density-of-states mass gives the effective density of states at 300 K, and can lie under the conductivity mass where a band isn't parabolic.", "Spin–orbit coupling on its heavy atoms can change the masses markedly.", "Values are capped at 50 mₑ. A heavier mass is only rough, and the interpolation's noise can make it far too light.", "Coordinates of k are in the reciprocal axes of the conventional cell.", "The remaining notes are on the crystal's structure and ground state.", "In a crystal of molecules, the gap in r²SCAN+rVV10 was typically 35 to 45% narrower than by G₀W₀ in our tests."], "values": {"electron_mass_mₑ": 20, "electron_masses_by_direction_mₑ": {"at 13° from [110]": 8.2, "at 17° from [1−10]": "over 50", "at 6° from the normal to the ab plane": "over 50"}, "electron_density_of_states_mass_mₑ": 17, "effective_density_of_conduction_states_at_300_K_per_cm3": 1.7e+21, "conduction_bottom_at": "near k = (0.37, 0.6, −0.33)", "distance_to_the_next_conduction_band_eV": 0.0, "hole_mass_mₑ": 20, "hole_masses_by_direction_mₑ": {"at 14° from [111]": 14, "at 22° from [01−1]": 16, "at 25° from [10−1]": "over 50"}, "hole_density_of_states_mass_mₑ": 16, "effective_density_of_valence_states_at_300_K_per_cm3": 1.7e+21, "valence_top_at": "near k = (0.17, 0.03, −0.22)", "distance_to_the_next_valence_band_eV": 0.0}, "structure": {"cell": {"a": 7.004, "b": 7.613, "c": 7.913, "alpha": 89.09, "beta": 79.83, "gamma": 67.65}, "sites": [["Re", "2i", 0.2348, 0.2967, 0.1928], ["S", "2i", 0.0913, 0.2617, 0.6279], ["S", "2i", 0.3482, 0.6519, 0.2774], ["Cl", "2i", -0.0078, 0.1783, 0.1811], ["O", "2i", 0.0323, 0.466, 0.67], ["O", "2i", 0.1231, 0.754, 0.4098], ["O", "2i", 0.1659, 0.1396, 0.7586], ["O", "2i", 0.223, 0.2052, 0.457], ["O", "2i", 0.2227, 0.4103, 0.0091], ["O", "2i", 0.319, 0.715, 0.1102], ["O", "2i", 0.3782, 0.4413, 0.2894], ["O", "2i", 0.4535, 0.1005, 0.1448], ["O", "2i", 0.4925, 0.6856, 0.3635]], "relaxed_in": "r²SCAN+rVV10", "starting_structure": "a calculated one from the Materials Project"}, "ground_state": {"method": "r²SCAN+rVV10", "program": "dft", "energy_above_hull_meV_per_atom": 0, "magnetic_order": "none"}, "notes_on_the_results": {"notes": ["Electrons, whose edge lies at a point near k = (0.37, 0.6, −0.33): 8.23 mₑ at 13° from [110], 56 at 17° from [1−10] and 84 at 6° from the normal to the ab plane, with a harmonic mean of 19.8. Their density-of-states mass, with all bands and valleys, is 16.5 mₑ. At the edge's own wavevector, the next band lies 0.10 eV higher. Among the states within 0.1 eV of the edge, that vertical distance falls to zero.", "Holes, whose edge lies at a point near k = (0.17, 0.03, −0.22): 13.9 mₑ at 14° from [111], 15.5 at 22° from [01−1] and 73 at 25° from [10−1], with a harmonic mean of 20.0. Their density-of-states mass, with all bands and valleys, is 16.4 mₑ. At the edge's own wavevector, the next band lies 0.13 eV lower. Among the states within 0.1 eV of the edge, that vertical distance falls to zero."], "on_the_method": {"known_error": "We have no test on crystals of molecules or on bands as narrow as its electrons' and holes', whose masses depend strongly on the functional, and whose real carriers often hop as small polarons."}}, "run_times": {"this_property": ["r²SCAN+rVV10 single point with band energies, 5 runs (26 atoms, 36 k-points): from 8 s (bands at 2 k-points) to 37 s (bands at 320 k-points) on 16 vCPUs (AMD EPYC), summing to 1.7 min.", "BoltzTraP2, band interpolation and Boltzmann transport (26 atoms, 11 bands, 345 irreducible k-points): 6 s on 4 vCPUs (AMD EPYC).", "Together these used 28 vCPU-minutes."]}}